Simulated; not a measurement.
{"formula": "CaMn2Si4O12", "space_group": "P1", "property": "effective masses", "method": {"name": "r²SCAN+U without spin–orbit coupling or phonons, as the bare bands' conductivity masses, averaged over each edge's carriers at 300 K", "program": "The DFT code and BoltzTraP2 26.3.1", "known_error": "We have no test on magnets or on bands as narrow as its electrons' and holes', whose masses depend strongly on the functional and the U, and whose real carriers often hop as small polarons."}, "notes": ["A carrier's mass is the harmonic mean over directions.", "The distance to the next band is the least at one k-point, among the states within 0.1 eV of the edge.", "The moments are held in their order, which a real crystal may have lost at 300 K. Another order, even of nearly the same energy, can halve or double a heavy mass.", "Values are capped at 50 mₑ. A heavier mass is only rough, and the interpolation's noise can make it far too light.", "These masses can depend strongly on the U, and with the same U two codes differed by a quarter in one of our tests. Real carriers in such a crystal may hop as small polarons, which are left out.", "The remaining notes are on the crystal's structure and ground state.", "In our tests on oxides, the gap in r²SCAN with a U missed measured ones by 0.5 eV on average, and was about as often too wide as too narrow.", "r²SCAN+U can choose the wrong magnetic order, or give one to a crystal that really has none.", "With a U, an order of the d orbitals can distort a crystal far more than it really does."], "caution": "Some of these results are doubtful; see the notes after them.", "values": {"electron_mass_mₑ": 15, "electron_masses_by_direction_mₑ": {"at 3° from b": 5.6, "at 11° from [101]": "over 50", "at 18° from [10−1]": "over 50"}, "electron_density_of_states_mass_mₑ": 8.3, "effective_density_of_conduction_states_at_300_K_per_cm3": 6e+20, "distance_to_the_next_conduction_band_of_its_spin_eV": 0.15, "hole_mass_mₑ": 8.3, "hole_masses_by_direction_mₑ": {"at 10° from [10−1]": 4.9, "at 8° from [1−11]": 9.9, "at 25° from [111]": 18}, "hole_density_of_states_mass_mₑ": 5.2, "effective_density_of_valence_states_at_300_K_per_cm3": 3e+20, "distance_to_the_next_valence_band_of_its_spin_eV": 0.05}, "structure": {"cell": {"a": 6.763, "b": 7.333, "c": 9.179, "alpha": 102.04, "beta": 101.83, "gamma": 95.33}, "sites": [["Ca", "1a", 0, 0, 0], ["Ca", "1a", 0.002, 0.4996, 0.4997], ["Mn", "1a", 0.5767, 0.2062, 0.7963], ["Mn", "1a", 0.5775, 0.7065, 0.2982], ["Mn", "1a", 0.7794, 0.3522, 0.1401], ["Mn", "1a", 0.7804, 0.8522, 0.6395], ["Si", "1a", 0.0735, 0.737, 0.2396], ["Si", "1a", 0.0749, 0.2375, 0.7405], ["Si", "1a", 0.3101, 0.3167, 0.2074], ["Si", "1a", 0.3111, 0.8163, 0.7081], ["Si", "1a", 0.4882, 0.9674, 0.0495], ["Si", "1a", 0.4885, 0.4673, 0.5479], ["Si", "1a", 0.8925, 0.5745, 0.8908], ["Si", "1a", 0.8939, 0.075, 0.3923], ["O", "1a", 0.0184, 0.9544, 0.2806], ["O", "1a", 0.0201, 0.4551, 0.7808], ["O", "1a", 0.0443, 0.6987, 0.0522], ["O", "1a", 0.0473, 0.1983, 0.5532], ["O", "1a", 0.0793, 0.3118, 0.1182], ["O", "1a", 0.0804, 0.811, 0.619], ["O", "1a", 0.292, 0.7185, 0.3291], ["O", "1a", 0.2939, 0.2191, 0.8299], ["O", "1a", 0.3213, 0.3564, 0.3919], ["O", "1a", 0.3232, 0.8557, 0.8926], ["O", "1a", 0.3528, 0.0969, 0.1467], ["O", "1a", 0.355, 0.597, 0.6468], ["O", "1a", 0.4943, 0.9548, 0.6796], ["O", "1a", 0.4947, 0.4539, 0.1796], ["O", "1a", 0.5986, 0.8266, 0.137], ["O", "1a", 0.6016, 0.3273, 0.6342], ["O", "1a", 0.6584, 0.6105, 0.501], ["O", "1a", 0.6598, 0.1097, 0.0039], ["O", "1a", 0.7305, 0.4328, 0.9403], ["O", "1a", 0.7325, 0.9331, 0.4427], ["O", "1a", 0.8039, 0.2385, 0.3166], ["O", "1a", 0.8036, 0.7386, 0.8144], ["O", "1a", 0.8913, 0.5957, 0.2711], ["O", "1a", 0.8919, 0.097, 0.7719]], "relaxed_in": "r²SCAN+U (U = 1.7 eV on Mn)", "starting_structure": "a calculated one from the Alexandria database"}, "ground_state": {"method": "r²SCAN+U", "program": "dft", "energy_above_hull_meV_per_atom": 51, "magnetic_order": "antiferromagnetic"}, "notes_on_the_results": {"notes": ["Electrons: 5.59 mₑ at 3° from b, 58 at 11° from [101] and 2400 at 18° from [10−1], with a harmonic mean of 15.2. Their density-of-states mass, with all bands and valleys, is 8.26 mₑ. At the edge's own wavevector, the next band of its spin lies 0.24 eV higher. Among the states within 0.1 eV of the edge, that vertical distance falls to about 0.15 eV.", "The gap of these bands, 1.00 eV, is well under HSE06's, 2.56, but HSE06 can overstate the gaps of such compounds, so either may be the nearer.", "The magnetic cell is twice as large as the crystal's primitive cell. That folds the bands, so the next band can be the same one, brought from another wavevector.", "The remaining notes are on the crystal's structure and ground state.", "The crystal's relaxation began in space group C2 with 19 atoms in the primitive cell, and didn't keep that symmetry."]}, "run_times": {"this_property": ["r²SCAN+U single point with band energies, 7 runs (76 atoms, 64 k-points, spin-polarised): from 5.4 min (bands at 37 k-points) to 13 min (bands at 160 k-points) on 16 vCPUs (AMD EPYC), summing to 78 min.", "BoltzTraP2, band interpolation and Boltzmann transport (76 atoms, 12 bands, 258 irreducible k-points): 4 s on 4 vCPUs (AMD EPYC).", "Together these used 21 vCPU-hours."]}}